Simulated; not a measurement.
{"formula": "Ba2YMgTe5", "space_group": "Cmc2_1", "property": "electric field gradients and quadrupole couplings", "method": {"name": "r²SCAN+rVV10", "program": "dft", "known_error": "In our tests on 74 crystals, 83 quadrupole couplings of various elements lay typically 10% from the measured ones, and within 25% four times in five, though small ones can be far off."}, "notes": ["The gradients are for atoms at rest. Vzz is the tensor's principal value of largest size. A coupling is the size of eQVzz/h, for the isotope's tabulated quadrupole moment Q (Stone, IAEA, INDC(NDS)-0833, 2021). A site's number counts its element's sites in the structure's order.", "Spin–orbit coupling is left out, which can move the gradients at and beside Te. In our tests it moved some heavy elements' by next to nothing, and Bi's in Bi₂Se₃ by over half."], "caution": "Some of these results are doubtful; see the notes after them.", "structure": {"cell": {"a": 4.625, "b": 19.814, "c": 13.955}, "sites": [["Ba", "4a", 0, 0.1135, 0], ["Ba", "4a", 0, 0.1283, 0.3717], ["Y", "4a", 0, 0.2069, 0.673], ["Mg", "4a", 0, 0.4435, 0.246], ["Te", "4a", 0, 0.0512, 0.6382], ["Te", "4a", 0, 0.2923, 0.027], ["Te", "4a", 0, 0.3078, 0.3229], ["Te", "4a", 0, 0.3589, 0.6823], ["Te", "4a", 0, 0.495, 0.9206]], "relaxed_in": "r²SCAN+rVV10", "starting_structure": "a calculated one from the Alexandria database"}, "values": {"sites": {"Ba1": {"Vzz_1e21_V_per_m2": 4.71, "asymmetry": 0.3, "isotope": "137Ba", "quadrupole_coupling_size_MHz": 26.9, "highest_NQR_line_MHz": 13.7}, "Ba2": {"Vzz_1e21_V_per_m2": -3.66, "asymmetry": 0.83, "isotope": "137Ba", "quadrupole_coupling_size_MHz": 20.9, "highest_NQR_line_MHz": 11.6}, "Y": {"Vzz_1e21_V_per_m2": 2.14, "asymmetry": 0.9}, "Mg": {"Vzz_1e21_V_per_m2": 1.34, "asymmetry": 0.11, "Vzz_axis": "towards a neighbouring Te", "isotope": "25Mg", "quadrupole_coupling_size_MHz": 6.44, "highest_NQR_line_MHz": 1.93}, "Te1": {"Vzz_1e21_V_per_m2": 6.3, "asymmetry": 0.67}, "Te2": {"Vzz_1e21_V_per_m2": 11.1, "asymmetry": 0.34}, "Te3": {"Vzz_1e21_V_per_m2": 6.0, "asymmetry": 0.19}, "Te4": {"Vzz_1e21_V_per_m2": 8.07, "asymmetry": 0.6}, "Te5": {"Vzz_1e21_V_per_m2": 16.0, "asymmetry": 0.11}}}, "ground_state": {"method": "r²SCAN+rVV10", "program": "dft", "energy_above_hull_meV_per_atom": 74, "magnetic_order": "none"}, "notes_on_the_results": {"notes": ["Among the atoms of Mg, Vzz lies along 2 different directions.", "At Ba1, Ba2, Y, Te1, Te2, Te3, Te4 and Te5, a coarser mesh of k-points may change the gradient by up to a quarter, or by 0.04 × 10²¹ V/m² where it is small.", "Where the asymmetry is near 1, Vzz's sign and axis say little.", "The remaining notes are on the crystal's structure and ground state.", "Spin–orbit coupling takes the ground state's density of states at the Fermi level from 0.61 to 0.45 per eV per atom. So large a change may come from a sharp peak, and is then unreliable."]}, "run_times": {"this_property": ["r²SCAN+rVV10 single point with electric field gradients, 2 runs (18 atoms): 51 s (144 k-points) and 1.7 min (432 k-points) on 16 vCPUs (Intel Xeon)."]}}